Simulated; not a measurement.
{"formula": "La3Cu3Bi4", "space_group": "I-43d", "property": "point defect", "of": {"defect": "La vacancy"}, "method": {"name": "HSE06 supercell at one k-point, with the atoms held where r²SCAN+rVV10 left them after a search in PBEsol, and corrected for its size", "program": "VASP 6.6.1, with our DFT code for the band gap and the permittivities, and pydefect 0.10.1 for the correction", "known_error": "This sort of defect wasn't checked systematically, but donors' levels deeper than 0.1 eV were 0.3 eV from measured ones on average, and anion vacancies' 0.5 eV."}, "notes": ["Charges from +1 to −3 were calculated, in a supercell of 60 atoms whose images lie 10.0 Å apart. There, at one mean-value k-point, away from Γ, VASP relaxed 25 defect structures with PBEsol, and then, with r²SCAN+rVV10, the best at each charge that the defect held. A relaxation stops, often at its first step in the second functional, once it is predicted to gain under 4 meV more in the first or 8 meV in the second, and that gain is counted. One that runs out of steps may have up to 50 meV left. The size correction (after Kumagai and Oba) uses a static permittivity of 28, from our DFT code's perturbation theory with r²SCAN. That functional gives this crystal a direct gap of only 0.49 eV, so the permittivity is a rough one, from a coarse k-mesh that avoids the points of high symmetry.", "The remaining notes are on the crystal's structure and ground state.", "The ground state's band edges weren't searched for again with spin–orbit coupling, so its gap with that may be too wide. The ground state's two gaps alone don't show whether spin–orbit coupling has inverted the bands.", "With spin–orbit coupling a gap in r²SCAN+rVV10 is usually too narrow, unless the bands are inverted, so it needn't be nearer the real one than the gap without."], "caution": "Some of these results are doubtful; see the notes after them.", "values": {"host_band_gap_eV": 0.54}, "structure": {"cell": {"a": 10.024}, "sites": [["La", "12a", 0.375, 0, 0.25], ["Cu", "12b", 0.875, 0, 0.25], ["Bi", "16c", 0.0805, 0.0805, 0.0805]], "relaxed_in": "r²SCAN+rVV10", "starting_structure": "a calculated one from the Materials Project"}, "ground_state": {"method": "r²SCAN+rVV10", "program": "our DFT code", "energy_above_hull_meV_per_atom": 8, "magnetic_order": "none"}, "notes_on_the_results": {"notes": ["VASP then ran HSE06 on four of the defect's structures and on the perfect cell, with the atoms held. Those are the states that were stable in r²SCAN or might become so, and the hybrid hasn't tested any other charge. The valence-band top is the perfect cell's highest level, moved by r²SCAN's step from its k-point to the true top, and the gap of 0.5 eV is HSE06's by our DFT code. These values leave out spin–orbit coupling, which narrows the ground state's gap by 0.21 eV.", "A carrier is widely spread in the hybrid. In so small a cell its exchange with itself and the size correction then make its level too deep, so that isn't settled. In our tests such acceptors came out 0.15 to 0.35 eV deeper than measured.", "As the Fermi level rises through the gap, the defect's charge seems to go from 0 to −1, then −2, then −3. (0/−1) isn't settled, and came out 0.12 eV above the valence-band top and 0.41 eV below the conduction-band bottom. (−1/−2) isn't settled, and came out 0.24 eV above the valence-band top and 0.29 eV below the conduction-band bottom. (−2/−3) isn't settled, and came out 0.30 eV above the valence-band top and 0.23 eV below the conduction-band bottom. No positive state was found to be stable in the gap.", "Counting from the valence-band top, the study from r²SCAN+rVV10's energies, in the same gap, has (0/−1) at 0.06 eV; (−1/−2) at 0.17 eV; (−2/−3) at 0.23 eV.", "At a charge of −3, its 4 nearest Cu (at first 3.07 Å away) move about 0.1 Å inwards, and its 8 nearest Bi (at first 3.44 to 3.50 Å away) move about 0.05 Å inwards. At a charge of −2, with one unpaired electron and 36% of the atoms' spin on six Bi, its 4 nearest Cu (at first 3.07 Å away) move about 0.1 Å inwards, and its 8 nearest Bi (at first 3.44 to 3.50 Å away) move about 0.05 Å inwards. At a charge of −1, its 4 nearest Cu (at first 3.07 Å away) move about 0.1 Å inwards, and its 8 nearest Bi (at first 3.44 to 3.50 Å away) move about 0.05 Å inwards. At a charge of 0, with one unpaired electron and 37% of the atoms' spin on five Bi, its 4 nearest Cu (at first 3.07 Å away) move about 0.05 Å inwards, and its 8 nearest Bi (at first 3.44 to 3.50 Å away) move about 0.05 Å inwards.", "At a charge of 0, −1 and −2 a carrier has a wide orbital, which in so small a cell gains up to 0.09 eV too much by exchange with itself, so it may be bound that much less.", "At a charge of −1 or above, the vacancy's holes can bond the anions around it in many ways. So further starting structures brought those anions together, or moved one towards the empty site. The most promising new structures, if any, were also relaxed in r²SCAN+rVV10, and count where it finds them clearly lower. A still lower one isn't ruled out. Much of the conduction-band bottom lies on La, whose 4f levels r²SCAN+rVV10 misplaces, so the defect's levels are less sure than usual. That near the conduction-band bottom, and at so high a charge, (−1/−2) and (−2/−3) may not lie in the gap at all, given the error of the correction for the cell's size.", "The remaining notes are on the crystal's structure and ground state.", "In r²SCAN+rVV10, a gap as narrow as this crystal's is often half the real one, or less."]}, "run_times": {"this_property": ["Our DFT code, r²SCAN single point, 2 runs (20 atoms): 20 s (3×3×3 k-mesh) and 39 s (5×5×5 k-mesh) on 4 vCPUs (AMD EPYC).", "Our DFT code, r²SCAN single point with band energies (20 atoms, 4×4×4 k-mesh, bands at 20 k-points): 22 s on 16 vCPUs (AMD EPYC).", "Our DFT code, r²SCAN single point with band energies, 2 runs (20 atoms): 52 s (4×4×4 k-mesh, bands at 9 k-points) and 57 s (32 k-points, bands at 4 k-points) on 4 vCPUs.", "Our DFT code, HSE06 single point with band energies (20 atoms, 3×3×3 k-mesh, bands at 1 k-point): 3.3 min on 16 vCPUs (AMD EPYC).", "Our DFT code, r²SCAN DFPT permittivity and Born charges with their ground state (20 atoms, 3×3×3 k-mesh): 76 s on one H100 GPU.", "Our DFT code, r²SCAN DFPT Γ-point phonons with their ground state (20 atoms, 3×3×3 k-mesh): 2.3 min on one H100 GPU.", "pydefect, finite-size charge corrections, 30 runs: 2 to 3 s each on 4 vCPUs, summing to 84 s.", "Its runs, timed or not, include those on the perfect crystal, and the semilocal search for the defect's structures."]}}